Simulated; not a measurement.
{"formula": "Sr2AlNbO6", "space_group": "Fm-3m", "property": "Bader charges", "method": {"name": "r²SCAN, with Bader's analysis of the density", "program": "our DFT code", "known_error": "In our tests on over 100 crystals, our DFT code's and VASP's mean charges of an element differed by 0.01 e in the median, and by about 0.3 e at most, in perchlorates, where our DFT code's match a calculation with all the electrons."}, "notes": ["A Bader charge is not an oxidation state: in a salt it's usually smaller, and in an alloy it also counts how the atoms share the space.", "Our own script averages the atoms' charges, and gives any maximum of the density on a bond between two like atoms of a non-metal or metalloid to those atoms.", "The remaining notes are on the crystal's structure and ground state.", "In a wide-gap oxide of Ti, V, Nb, Ta, Mo or W, the gap in r²SCAN is typically 0 to 15% below the measured edge of absorption, by our tests."], "values": {"mean_charges_e": {"Sr": 1.63, "Al": 2.6, "Nb": 2.84, "O": -1.45}, "mean_basin_volumes_Å3": {"Sr": 15.3, "Al": 3.2, "Nb": 8.6, "O": 12.6}}, "structure": {"cell": {"a": 7.787}, "sites": [["Sr", "8c", 0.25, 0.25, 0.25], ["Al", "4a", 0, 0, 0], ["Nb", "4b", 0.5, 0.5, 0.5], ["O", "24e", 0.2455, 0, 0]], "relaxed_in": "r²SCAN", "starting_structure": "a calculated one from the Materials Cloud three-dimensional crystals database, as copied in the data set Massive Atomic Diversity"}, "ground_state": {"method": "r²SCAN", "program": "our DFT code", "energy_above_hull_meV_per_atom": 0, "magnetic_order": "none"}, "run_times": {"this_property": ["Our DFT code, r²SCAN single point with Bader charges (10 atoms, 7×7×7 k-mesh): 7 s on 4 vCPUs (AMD EPYC)."]}}